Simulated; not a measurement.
{"formula": "ZrFe4Ga", "space_group": "F-43m", "property": "magnetocrystalline anisotropy and orbital moments", "method": {"name": "r²SCAN with spin–orbit coupling, by second variation with a local stand-in for r²SCAN's exchange–correlation kernel in the spins' response", "program": "dft", "known_error": "We haven't tested its orbital moments against measurements."}, "notes": ["Orbital moments are means over a site's atoms, within atomic spheres, in second variation, and positive where parallel to the atom's spin.", "The finest k-mesh has 512 points, with 57 empty bands and a smearing of 0.1 eV.", "The remaining notes are on the crystal's structure and ground state.", "r²SCAN puts the magnetic metals Cr, Fe and Co too low in energy beside many of their compounds, so one that has been made can seem unstable, most of all where that element is among its competing phases.", "r²SCAN can give a metal moments that are too large, or that the real one lacks, and can choose the wrong order."], "values": {"anisotropy_constant_MJ_per_m3": null, "spin_magnetisation_T": 1.14, "orbital_moments_μB": {"spins along a": {"Zr": -0.018, "Fe": 0.043}}}, "structure": {"cell": {"a": 6.908}, "sites": [["Zr", "4a", 0, 0, 0], ["Fe", "16e", 0.6253, 0.6253, 0.6253], ["Ga", "4c", 0.25, 0.25, 0.25]], "relaxed_in": "r²SCAN", "starting_structure": "a calculated one from the Alexandria database"}, "ground_state": {"method": "r²SCAN", "program": "dft", "energy_above_hull_meV_per_atom": 115, "magnetic_order": "ferrimagnetic"}, "notes_on_the_results": {"notes": ["Spin–orbit coupling is added to the collinear state by second variation. In r²SCAN the spin moments within atomic spheres are Zr −0.65, Fe 2.42, Ga −0.12 μB.", "The crystal and its order are cubic, so to second order in the coupling no direction is favoured. The fourth-order constant that is left isn't calculated. In a metal it is usually some hundredths of a MJ/m³, but can be much more where an atom has a large orbital moment."]}, "run_times": {"this_property": ["r²SCAN single point with force-theorem magnetic anisotropy (6 atoms, 8×8×8 k-mesh, spin-polarised): 34 s on 4 vCPUs (AMD EPYC)."]}}